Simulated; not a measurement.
{"formula": "Ba2ZrTiO6", "space_group": "Fm-3m", "property": "effective masses", "method": {"name": "r²SCAN without spin–orbit coupling or phonons, as the bare bands' conductivity masses, averaged over each edge's carriers at 300 K", "program": "The DFT code and BoltzTraP2 26.3.1", "known_error": "In our tests against HSE06 with spin–orbit coupling, r²SCAN's mean masses were 8% off for the electrons of 12 semiconductors and 13% off for the holes of nine, which were mostly too light."}, "notes": ["The distance to the next band is the least at one k-point, among the states within 0.1 eV of the edge.", "The remaining notes are on the crystal's structure and ground state.", "The gap in r²SCAN is typically 20 to 30% too narrow, by our tests."], "structure": {"cell": {"a": 8.191}, "sites": [["Ba", "8c", 0.25, 0.25, 0.25], ["Zr", "4a", 0, 0, 0], ["Ti", "4b", 0.5, 0.5, 0.5], ["O", "24e", 0.2573, 0, 0]], "relaxed_in": "r²SCAN", "starting_structure": "a calculated one from the Open Quantum Materials Database"}, "values": {"electron_mass_mₑ": 0.76, "electron_density_of_states_mass_mₑ": 2.7, "effective_density_of_conduction_states_at_300_K_per_cm3": 1.1e+20, "conduction_bottom_at": "Γ", "distance_to_the_next_conduction_band_eV": 0.0, "hole_mass_mₑ": 2.0, "hole_density_of_states_mass_mₑ": 6.8, "effective_density_of_valence_states_at_300_K_per_cm3": 4.4e+20, "valence_top_at": "Γ", "distance_to_the_next_valence_band_eV": 0.0}, "ground_state": {"method": "r²SCAN", "program": "dft", "energy_above_hull_meV_per_atom": 1, "magnetic_order": "none"}, "notes_on_the_results": {"notes": ["Three bands meet at the conduction bottom.", "Three bands meet at the valence top."]}, "run_times": {"this_property": ["r²SCAN single point with band energies, 3 runs (10 atoms, 4×4×4 k-mesh): from 6 s (bands at 20 k-points) to 11 s (bands at 103 k-points) on 4 vCPUs (AMD EPYC), summing to 23 s.", "r²SCAN single point with band energies, 3 runs (10 atoms, 4×4×4 k-mesh): from 6 s to 13 s (both of those: bands at 320 k-points) on 16 vCPUs (AMD EPYC), summing to 27 s.", "BoltzTraP2, band interpolation and Boltzmann transport (10 atoms, 9 bands, 360 irreducible k-points): 13 s on 4 vCPUs (Intel Xeon).", "Together these used 9.6 vCPU-minutes."]}}